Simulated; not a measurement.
{"formula": "MgSiP2", "space_group": "I-42d", "property": "the gap and the moments in HISS, a hybrid with two range separations", "method": {"name": "a middle-range hybrid, starting from the crystal as relaxed in r²SCAN", "program": "dft", "run_in": "HISS", "in_general": "HISS has exact exchange only at middle range (Lucero et al., 2012). Spin–orbit coupling and zero-point motion are left out. Allowing for those, in our tests it usually beat HSE06 in main-group semiconductors above 1.5 eV (tetrahedral ones mostly within 0.3), copper and silver halides, and wide-gap ionic crystals, though there it stays too narrow. Narrower gaps were too wide, and transition-metal oxides' by up to 3 eV. The DFT code gives the levels and the moments, and our own scripts find the band edges among them.", "caveats": ["The authors of HISS fitted its three parameters partly to the band gaps of a small set of solids, and this crystal may have been among them."]}, "notes": ["The DFT code calculated the crystal as relaxed in r²SCAN, with no atom moved, in HISS, which has exact exchange only at middle range, on PBE: at most 36%, where two electrons are 0.8 Å apart, and none where they meet or are far apart."], "structure": {"cell": {"a": 5.721, "c": 10.195}, "sites": [["Mg", "4a", 0, 0, 0], ["Si", "4b", 0, 0, 0.5], ["P", "8d", 0.2927, 0.25, 0.125]], "relaxed_in": "r²SCAN", "starting_structure": "a calculated one from the Open Quantum Materials Database"}, "values": {"band_gap_by_HISS_in_eV": 2.3, "excess_of_the_least_direct_gap_over_the_band_gap_by_HISS_in_eV": 0}, "notes_on_the_results": {"notes": ["Band gap (HISS): 2.30 eV, direct, at Γ. r²SCAN's own gap is 1.62 eV, and direct."]}, "run_times": {"this_calculation": ["HISS single point with band energies (8 atoms, 75 k-points, bands at 3 k-points): 35 s on 16 vCPUs (AMD EPYC)."]}}